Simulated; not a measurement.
{"formula": "FeSi", "space_group": "P2_13", "property": "the optical frequencies, with the atoms that move in each", "method": {"name": "lattice dynamics at Γ, starting from the crystal as relaxed in PBE0", "program": "Our DFT code for the ground state", "in_general": "The harmonic frequencies at the zone centre of the primitive cell are calculated in the ground state's own method and magnetic order, for a metal or an insulator. They leave out the longitudinal shift, anharmonicity and the rest of the zone, so they can't show that a crystal is stable. Against 15 or more crystals' measurements, r²SCAN's and HSE06's highest frequency was typically 2 or 3% off, more if soft. Our DFT code gives the force constants, or VASP the forces on displaced atoms, from which our own scripts take them. The scripts impose the crystal's symmetry and the acoustic sum rule, and find the modes."}, "values": {"lowest_optical_vibration_at_Γ_in_cm⁻¹": null, "highest_vibration_at_Γ_without_the_longitudinal_shift_in_cm⁻¹": null}, "structure": {"cell": {"a": 4.495}, "sites": [["Fe", "4a", 0.1114, 0.1114, 0.1114], ["Si", "4a", 0.4037, 0.4037, 0.4037]], "relaxed_in": "PBE0", "starting_structure": "a calculated one from the Materials Project"}, "notes_on_the_results": {"notes": ["Optical vibrations: no result. Its electrons found their state only from a start with a U, so the response's own runs could settle in another."]}}